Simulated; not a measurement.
{"formula": "MoCrIr2", "space_group": "Pmm2", "property": "Mössbauer parameters", "of": {"nucleus": "193Ir"}, "method": {"name": "r²SCAN", "program": "dft", "known_error": "These runs use the DFT code's usual PAW data, as the ground state did."}, "notes": ["The hyperfine field rests on the calculated magnetic order, leaves out its orbital and dipolar parts, which can be as large, and isn't given as a value. It has hardly been tested at this nucleus, and may be several times off.", "Spin–orbit coupling is left out, which can move the gradients at and beside Ir. In our tests it moved some heavy elements' by next to nothing, and Bi's in Bi₂Se₃ by over half.", "The gradients are those of the magnetic state, whose order, uneven filling of the orbitals or slight distortion can give a site a gradient or an asymmetry that the structure's symmetry forbids.", "The remaining notes are on the crystal's structure and ground state.", "r²SCAN puts the magnetic metals Cr, Fe and Co too low in energy beside many of their compounds, so one that has been made can seem unstable, most of all where that element is among its competing phases.", "r²SCAN can give a metal moments that are too large, or that the real one lacks, and can choose the wrong order."], "caution": "Some of these results are doubtful; see the notes after them.", "values": {"sites": {"Ir1": {"isomer_shift_mm_per_s": 1.15, "quadrupole_splitting_mm_per_s": -0.89, "Vzz_1e21_V_per_m2": -5.57, "asymmetry": 0.48, "Vzz_axis": "along a (towards a neighbouring Ir)", "contact_hyperfine_field_T": null}, "Ir2": {"isomer_shift_mm_per_s": 1.06, "quadrupole_splitting_mm_per_s": 1.38, "Vzz_1e21_V_per_m2": 8.5, "asymmetry": 0.58, "Vzz_axis": "along c", "contact_hyperfine_field_T": null}}, "mean_isomer_shift_mm_per_s": 1.1}, "structure": {"cell": {"a": 2.743, "b": 4.382, "c": 4.727}, "sites": [["Mo", "1a", 0, 0, 0], ["Cr", "1b", 0, 0.5, 0.3492], ["Ir", "1c", 0.5, 0, 0.4838], ["Ir", "1d", 0.5, 0.5, 0.8415]], "relaxed_in": "r²SCAN", "starting_structure": "a calculated one from the Open Quantum Materials Database"}, "ground_state": {"method": "r²SCAN", "program": "dft", "energy_above_hull_meV_per_atom": 5, "magnetic_order": "antiferromagnetic"}, "notes_on_the_results": {"notes": ["The parameters are for atoms at rest. Velocities are for the γ ray of 73 keV. The splitting has the sign of eQVzz, for the ground level's tabulated quadrupole moment Q of +751 mb (Stone, IAEA, INDC(NDS)-0833, 2021). A site's number counts its element's sites in the structure's order.", "At Ir1, a coarser mesh of k-points changes the quadrupole splitting by 0.06 mm/s.", "At Ir1 the calculation gives a contact hyperfine field of zero.", "At Ir2 the calculation gives a contact hyperfine field of zero.", "By Löwdin's projections in the DFT code, Ir1's d orbitals hold 7.90 electrons, and dxy + dx²−y² − (dxz + dyz)/2 − dz² is 0.00, with z along the axis of Vzz; Ir2's d orbitals hold 7.89 electrons, and dxy + dx²−y² − (dxz + dyz)/2 − dz² is −0.09, with z along the axis of Vzz. These counts move charge from anions to cations, so they compare only between sites with like neighbours, and to about 0.03 electron. A positive imbalance makes Vzz more positive, but uneven p orbitals, which aren't counted, often outweigh it.", "The isomer shift is against Ir metal, from the density at the nucleus by a straight line that is fitted to the measured shifts of 7 sites. So few sites make the known error itself unsure, and five of them are complex ions, which we calculated in salts of our own choice."]}, "run_times": {"this_property": ["r²SCAN single point with electric field gradients (8 atoms, 16×16×16 k-mesh, spin-polarised): 4.0 min on 16 vCPUs (Intel Xeon).", "r²SCAN single point with electric field gradients on a coarser k-mesh as a check (8 atoms, 12×12×12 k-mesh, spin-polarised): 50 s on 16 vCPUs (Intel Xeon).", "r²SCAN single point (8 atoms, 768 k-points, spin-polarised): 29 s on 16 vCPUs (AMD EPYC).", "Together these used 86 vCPU-minutes."]}}